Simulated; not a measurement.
{"formula": "MnO(OH)", "space_group": "Pnma", "property": "a calculation that gave no result", "of": {"calculation": "magnetocrystalline anisotropy", "settings": {"functional": "r2SCAN", "self-consistent": false}}, "method": {"name": "magnetocrystalline anisotropy, for the crystal as relaxed in r²SCAN+U (U = 1.7 eV on Mn)", "program": "dft"}, "notes": ["The remaining notes are on the crystal's structure and ground state.", "In our tests on oxides, the gap in r²SCAN with a U missed measured ones by 0.5 eV on average, and was about as often too wide as too narrow.", "r²SCAN+U can choose the wrong magnetic order, or give one to a crystal that really has none."], "caution": "The crystal's structure or ground state is in some doubt; see the notes after the results.", "structure": {"cell": {"a": 10.763, "b": 2.882, "c": 4.565}, "sites": [["Mn", "4c", 0.1408, 0.25, 0.0531], ["O", "4c", 0.3132, 0.25, 0.8022], ["O", "4c", 0.4284, 0.25, 0.3075], ["H", "4c", 0.3934, 0.25, 0.1034]], "relaxed_in": "r²SCAN+U (U = 1.7 eV on Mn)", "starting_structure": "a measured one from the Crystallography Open Database"}, "ground_state": {"method": "r²SCAN+U", "program": "dft", "energy_above_hull_meV_per_atom": 0, "magnetic_order": "antiferromagnetic"}, "notes_on_the_results": {"notes": ["The anisotropy is not settled, since spin–orbit coupling cants the spins or mixes the levels too strongly for second variation to hold. Second variation gives K = 697.60 MJ/m³, which isn't given as a value. Spin–orbit coupling is added to the collinear state by second variation. In r²SCAN the spin moments within atomic spheres are Mn ±3.23, O1 ±0.04 μB. This calculation leaves out the U, so its moments and gap differ from the ground state's. Without spin–orbit coupling, and on a rough k-mesh, the gap is about 1.4 eV. The finest k-mesh has 320 points, with 158 empty bands and a smearing of 0.05 eV.", "The remaining notes are on the crystal's structure and ground state.", "In its magnetic order, a distortion strains the crystal by up to 0.4%, which is averaged out in the structure that is given."]}, "run_times": {"this_calculation": ["r²SCAN single point with force-theorem magnetic anisotropy, 2 runs (32 atoms, 40 k-points, spin-polarised): 43 s and 1.9 min (320-point k-mesh for the non-self-consistent bands) on 16 vCPUs (AMD EPYC).", "pymatgen, Ewald sums of magnetic dipoles: 1 s on 4 vCPUs (Intel Xeon).", "Together these used 41 vCPU-minutes."]}}